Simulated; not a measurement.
{"title": "SiH₃* → SiH₂* + H*, at neighbouring atoms of two dimers in one row (Si–SiH₃ and Si–H) on Si(001)-2×1", "sort": "decomposition of an adsorbed fragment", "process": "epitaxy on Si from the vapour, or its doping, pretreatment or contamination", "equation": "SiH₃* → SiH₂* + H*", "surface": "Si(001)-2×1: rows of dimers, eight to a cell. It is clean but for the reacting site. The site is neighbouring atoms of two dimers in one row (Si and Si), of which the first bears SiH₃ and the second H. In the equation, * marks a group on the surface.", "series": [{"series": "decomposition of an adsorbed fragment, as the site changes (reaction: SiH₃* → SiH₂* + H*; crystal: Si; face: (001)-2×1; cover of the other sites: none; other atom's group: H)", "what_changes": "the site", "here": "at neighbouring atoms of two dimers in one row (Si–SiH₃ and Si–H)"}, {"series": "decomposition of an adsorbed fragment, as the reaction changes (crystal: Si; face: (001)-2×1; cover of the other sites: none; site: neighbouring atoms of two dimers in one row; other atom's group: H)", "what_changes": "the reaction", "here": "SiH₃* → SiH₂* + H*, at neighbouring atoms of two dimers in one row (Si–SiH₃ and Si–H)"}, {"series": "decomposition of an adsorbed fragment, as the crystal changes (reaction: SiH₃* → SiH₂* + H*; face: (001)-2×1; cover of the other sites: none; site: neighbouring atoms of two dimers in one row; other atom's group: H)", "what_changes": "the crystal", "here": "Si, at neighbouring atoms of two dimers in one row (Si–SiH₃ and Si–H)"}], "method": {"slab": "The slab has 7 atomic layers, and was built at the bulk's r²SCAN+rVV10 lattice constants. Its lowest two layers are held, as is the underside's ending of H. The top's reconstruction and cover were chosen, and weren't tested against others. For this record DFT relaxed all but the 64 held atoms of the slab's 149 (Si₁₁₃H₃₆), in a periodic cell of 15.37 by 15.37 Å at 90° (2.36 nm²) that is 25 Å high.", "dft": "Plane-wave PAW DFT in our DFT code, with a cutoff of 510 eV (around which the plane waves fade out), the single k-point (0.25, 0.25), Gaussian smearing of 0.02 eV and a dipole correction. Structures were converged on r²SCAN+rVV10's own forces, to 0.03 eV/Å unless a doubt says otherwise, by our optimiser, in which a learned potential only chooses the next point. Each energy is then a single point with a search for lower electronic states, magnetic ones included. The values in HSE06-D3(BJ), rev-vdW-DF2 and RPBE are such single points on r²SCAN+rVV10's structures, and not those methods' own minima or saddles. RPBE has no dispersion term, so can put a state that dispersion binds, as it does a large adsorbed molecule, far too high.", "search": "Paths were searched with the potential PET-MAD (PET-MAD-S 1.6, learned from r²SCAN without spin), with D3(BJ) added. From 13 choices of reacting atoms it relaxed 97 poses with the bonds half made, tried to climb from 16 of them to saddles, and drove the bonds from 10 other starts, and found 11 paths, repeats included. The choices were of these sorts: the group's H moves to a surface Si atom that is bonded to its site, and its Si atom bonds to a surface Si atom that is bonded to its site; the group's H moves to a surface Si atom that is bonded to its site, and its Si atom bonds to a surface Si atom that is two bonds from its site; the group's H moves to a surface Si atom that is bonded to its site, and its Si atom bonds to a surface Si atom that is three or more bonds from its site; the group's H moves to a surface Si atom that is two bonds from its site, and its Si atom bonds to a surface Si atom that is bonded to its site; the group's H moves to a surface Si atom that is two bonds from its site, and its Si atom bonds to a surface Si atom that is three or more bonds from its site; the group's H moves to a surface Si atom that is three or more bonds from its site, and its Si atom bonds to a surface Si atom that is bonded to its site; the group's H moves to a surface Si atom that is three or more bonds from its site, and its Si atom bonds to a surface Si atom that is two bonds from its site; the group's H moves to a surface Si atom that is three or more bonds from its site, and its Si atom bonds to a surface Si atom that is three or more bonds from its site. 3 of the lowest paths were then tried in DFT. The record gives one that runs downhill from the gas if there is one, and otherwise the lowest, preferring those without side reactions. Each saddle has a negative curvature in DFT, and was followed down on both sides. A lower path, or another reaction altogether, may exist.", "zero_point_terms": "They are harmonic, from the vibrations of 10 atoms at and around the reacting bonds, with all the others held. Each is for r²SCAN+rVV10's own states, and needn't suit a method whose value is between others."}, "known_errors": ["This sort of step missed our check against measurements. Against a barrier that we estimated from the measured lifetime of SiH₃ on Si(001) and an assumed prefactor, with zero-point terms added and the lowest of our mechanisms, r²SCAN+rVV10 was 0.34 eV too low (36% of its size). On the same structures the error was 0.34 eV (37%) in HSE06-D3(BJ), 0.53 eV (56%) in rev-vdW-DF2, 0.40 eV (43%) in RPBE.", "In 94 random steps of this kind, a second search with two to four times the tries found a path more than 0.1 eV lower, or one with no barrier, in 6, where barriers averaged 1.0 eV. Six slower ones hadn't ended, and neither search can find a mechanism that wasn't among its routes.", "On our structures, mostly of non-metals, VASP's single points repeated 133 of r²SCAN+rVV10's barriers to 0.008 eV on average (1% of their mean size), and 159 reaction energies to 0.012 eV (1%). A finer k-mesh moved such values by under 0.01 eV on average (under 1%), and by 0.17 eV at most.", "Energies are electronic ones, extrapolated to no smearing, with no zero-point, thermal or entropy terms and no spin–orbit coupling. They hold for this slab and coverage, and the slab's size wasn't varied for this case."], "doubts": ["Some of these results are doubtful; see the notes after them."], "reacting_bonds": {"site_and_mechanism": "the group's H moves to a surface Si atom that is bonded to its site, and its Si atom bonds to a surface Si atom that is bonded to its site", "bonds_to_form": ["H148–Si12", "Si146–Si12"], "bonds_to_break": ["Si146–H148"], "bonds_free_to_break_or_stay": ["Si11–Si12"]}, "outcome": "Two saddles were found on the path.", "values": [{"quantity": "barrier", "definition": "The energy of saddle 2 less that of the surface before the step. It's the path's largest rise from a minimum to a later saddle.", "eV": {"r²SCAN+rVV10": 0.63, "HSE06-D3(BJ)": 0.63, "rev-vdW-DF2": 0.45, "RPBE": 0.58}, "agreement": "The slab's 3 methods with dispersion span 0.18 eV, or 29% of r²SCAN+rVV10's value.", "zero_point_term_to_add_eV": {"r²SCAN+rVV10": -0.04}}, {"quantity": "reverse barrier", "definition": "The energy of saddle 2 less that of the path's end. It's the largest such rise on the way back from the path's end.", "eV": {"r²SCAN+rVV10": 0.83, "HSE06-D3(BJ)": 0.84, "rev-vdW-DF2": 0.57, "RPBE": 0.55}, "agreement": "The slab's 3 methods with dispersion span 0.27 eV, or 33% of r²SCAN+rVV10's value.", "zero_point_term_to_add_eV": {"r²SCAN+rVV10": -0.04}}, {"quantity": "reaction energy", "definition": "The energy of the path's end less that of the surface before the step. It's negative where the step releases energy. The product is the minimum in which this path ends, and may not be the lowest.", "eV": {"r²SCAN+rVV10": -0.19, "HSE06-D3(BJ)": -0.2, "rev-vdW-DF2": -0.12, "RPBE": 0.03}, "agreement": "The slab's 3 methods with dispersion agree on the sign, and span 0.08 eV, or 42% of r²SCAN+rVV10's value.", "zero_point_term_to_add_eV": {"r²SCAN+rVV10": 0.0}}, {"quantity": "reaction energy to the lowest product found", "definition": "The same equation's energy, to the lowest product of a separate search over sites and conformers, which a learned potential proposed and DFT relaxed. No path to that product was calculated. This case's series take this value. Its route or site, before it relaxed: the group's H moves to a surface Si atom that is three or more bonds from its site, and its Si atom bonds to a surface Si atom that is bonded to its site. In it Si12 is bonded to Si146, Si28, Si24 and Si11; Si16 is bonded to H148, Si32, Si28 and Si15; Si146 is bonded to H147, H149, Si11 and Si12; H148 is bonded to Si16.", "eV": {"r²SCAN+rVV10": -0.93, "HSE06-D3(BJ)": -0.87, "rev-vdW-DF2": -0.91, "RPBE": -0.85}, "agreement": "The slab's 3 methods with dispersion agree on the sign, and span 0.06 eV, or 6% of r²SCAN+rVV10's value. RPBE, without dispersion, has the same sign as r²SCAN+rVV10."}], "rate_constants": {"about": "log₁₀ of rates in s⁻¹ over one saddle at one site, by harmonic transition-state theory. Each takes its method's energies, and r²SCAN+rVV10's quantum vibrations of the atoms that the zero-point terms cover, with those under 50 cm⁻¹ raised to that. The spread is that of the methods with dispersion. It isn't the whole error, since tunnelling, other paths, anharmonic motion and the other atoms' entropy are left out. None is given where a barrier is too low for the theory, or from a molecule that the method binds by under 3kT. They haven't been checked against measurements, and aren't rates of growth or etching.", "tables": [{"of": "From the surface before the step over saddle 2.", "rates": [{"celsius": 400, "log10_per_second": {"r²SCAN+rVV10": 7.4, "HSE06-D3(BJ)": 7.5, "rev-vdW-DF2": 8.8, "RPBE": 7.9}, "spread_in_decades": 1.4}, {"celsius": 600, "log10_per_second": {"r²SCAN+rVV10": 8.5, "HSE06-D3(BJ)": 8.5, "rev-vdW-DF2": 9.6, "RPBE": 8.8}, "spread_in_decades": 1.1}, {"celsius": 800, "log10_per_second": {"r²SCAN+rVV10": 9.2, "HSE06-D3(BJ)": 9.2, "rev-vdW-DF2": 10.0, "RPBE": 9.4}, "spread_in_decades": 0.8}, {"celsius": 1000, "log10_per_second": {"r²SCAN+rVV10": 9.6, "HSE06-D3(BJ)": 9.6, "rev-vdW-DF2": 10.3, "RPBE": 9.8}, "spread_in_decades": 0.7}]}, {"of": "Backwards from the path's end over saddle 2.", "rates": [{"celsius": 400, "log10_per_second": {"r²SCAN+rVV10": 7.1, "HSE06-D3(BJ)": 7.0, "rev-vdW-DF2": 9.0, "RPBE": 9.2}, "spread_in_decades": 2.0}, {"celsius": 600, "log10_per_second": {"r²SCAN+rVV10": 8.5, "HSE06-D3(BJ)": 8.5, "rev-vdW-DF2": 10.0, "RPBE": 10.1}, "spread_in_decades": 1.5}, {"celsius": 800, "log10_per_second": {"r²SCAN+rVV10": 9.4, "HSE06-D3(BJ)": 9.4, "rev-vdW-DF2": 10.6, "RPBE": 10.7}, "spread_in_decades": 1.2}, {"celsius": 1000, "log10_per_second": {"r²SCAN+rVV10": 10.0, "HSE06-D3(BJ)": 10.0, "rev-vdW-DF2": 11.0, "RPBE": 11.1}, "spread_in_decades": 1.0}]}]}, "notes": ["HSE06-D3(BJ)'s values are less sure, since the program warned of the surface before the step, saddle 1, saddle 2 and the path's end (dispersion reference change)."], "states": {"about": "All of these are r²SCAN+rVV10's, unless a key names another method. An atom's number is its place in the cell, and a bonded neighbour is any atom within about 1.3 times the sum of the covalent radii, which at a saddle can be a mere contact. Energies count from the surface before the step, with any arriving gas far away. An imaginary wavenumber is from DFT's curvature along a direction that the optimiser's model gave, so its size is a lower limit. Stiff vibrations are the harmonic ones above 1300 cm⁻¹, of the atoms around the reacting bonds alone. Bader's charges are left out where their basins were doubtful, and on a slab with covalent bonds between like atoms, where their signs can mislead. Löwdin's are on another scale, and are too positive by the electrons that their orbitals miss, as their mean shows. Atoms' moments are Hirshfeld's. A slab's gap and edges are those of the whole thin slab at its k-points, surface states and underside included, so they aren't the material's own. Those points omit Γ, so they can overstate even the slab's gap, and serve only to compare states. The dipole is the whole cell's, and is positive where its positive end is on top.", "in_order": [{"state": "the surface before the step", "is": "a minimum", "energy_eV": 0.0, "lengths_Å": {"H148–Si12": 4.37, "Si146–Si12": 4.01, "Si146–H148": 1.48, "Si11–Si12": 2.4}, "stiff_vibrations_per_cm": [2185, 2208, 2219], "bonded_neighbours_Å": {"Si11": "Si146 2.34, Si23 2.36, Si27 2.36, Si12 2.40", "Si12": "Si28 2.34, Si24 2.34, Si11 2.40", "Si146": "H148 1.48, H147 1.49, H149 1.49, Si11 2.34", "H148": "Si146 1.48"}, "loewdin_charges_e": {"Si11": 0.03, "Si12": 0.04, "Si146": 0.42, "H148": -0.06, "mean of all atoms": 0.04}, "moments_muB": {"cell": 0.0, "Si16": -0.56, "Si12": 0.56}, "gap_eV": {"r²SCAN+rVV10": 0.58, "HSE06-D3(BJ)": 0.94}, "band_edges_from_the_vacuum_eV": {"r²SCAN+rVV10": {"highest_filled": -5.2, "lowest_empty": -4.62}, "HSE06-D3(BJ)": {"highest_filled": -5.35, "lowest_empty": -4.41}}, "dipole_e_Å": -0.19}, {"state": "the path's start", "is": "a minimum", "energy_eV": 0.0, "lengths_Å": {"H148–Si12": 4.3, "Si146–Si12": 4.03, "Si146–H148": 1.48, "Si11–Si12": 2.39}}, {"state": "saddle 1", "is": "a saddle", "energy_eV": 0.48, "lengths_Å": {"H148–Si12": 2.21, "Si146–Si12": 2.94, "Si146–H148": 1.54, "Si11–Si12": 2.36}, "angles_deg": {"Si146–H148–Si12": 102, "Si11–Si12–H148": 82, "H148–Si146–Si12": 47, "Si11–Si12–Si146": 51}, "imaginary_wavenumber_per_cm": 168, "stiff_vibrations_per_cm": [1865, 2206, 2232], "bonded_neighbours_Å": {"Si11": "Si146 2.33, Si23 2.35, Si27 2.35, Si12 2.36", "Si12": "Si28 2.32, Si24 2.33, Si11 2.36", "Si146": "H149 1.48, H147 1.48, H148 1.54, Si11 2.33", "H148": "Si146 1.54"}, "loewdin_charges_e": {"Si11": -0.01, "Si12": 0.26, "Si146": 0.47, "H148": -0.07, "mean of all atoms": 0.04}, "gap_eV": {"r²SCAN+rVV10": 0.52, "HSE06-D3(BJ)": 0.87}, "dipole_e_Å": -0.11}, {"state": "intermediate 1", "is": "a minimum", "energy_eV": 0.41, "lengths_Å": {"H148–Si12": 1.71, "Si146–Si12": 2.65, "Si146–H148": 1.67, "Si11–Si12": 2.39}}, {"state": "saddle 2", "is": "a saddle", "energy_eV": 0.63, "lengths_Å": {"H148–Si12": 1.52, "Si146–Si12": 2.55, "Si146–H148": 2.38, "Si11–Si12": 2.8}, "angles_deg": {"Si146–H148–Si12": 78, "Si11–Si12–H148": 115, "H148–Si146–Si12": 36, "Si11–Si12–Si146": 49}, "imaginary_wavenumber_per_cm": 202, "stiff_vibrations_per_cm": [2008, 2227, 2258], "bonded_neighbours_Å": {"Si11": "Si146 2.21, Si23 2.34, Si27 2.34, Si12 2.80", "Si12": "H148 1.52, Si24 2.35, Si28 2.35, Si146 2.55, Si11 2.80", "Si146": "H147 1.48, H149 1.48, Si11 2.21, Si12 2.55", "H148": "Si12 1.52"}, "loewdin_charges_e": {"Si11": 0.14, "Si12": 0.13, "Si146": 0.46, "H148": -0.02, "mean of all atoms": 0.04}, "gap_eV": {"r²SCAN+rVV10": 0.5, "HSE06-D3(BJ)": 0.87}, "dipole_e_Å": -0.03}, {"state": "the path's end", "is": "a minimum", "energy_eV": -0.19, "lengths_Å": {"H148–Si12": 1.5, "Si146–Si12": 2.34, "Si146–H148": 3.21, "Si11–Si12": 3.71}, "stiff_vibrations_per_cm": [2116, 2176, 2193], "bonded_neighbours_Å": {"Si11": "Si23 2.33, Si146 2.33, Si27 2.33", "Si12": "H148 1.50, Si146 2.34, Si28 2.35, Si24 2.35", "Si146": "H147 1.49, H149 1.49, Si11 2.33, Si12 2.34", "H148": "Si12 1.50"}, "loewdin_charges_e": {"Si11": 0.02, "Si12": 0.14, "Si146": 0.28, "H148": -0.05, "mean of all atoms": 0.04}, "moments_muB": {"cell": 0.0, "Si16": 0.58, "Si11": -0.56}, "gap_eV": {"r²SCAN+rVV10": 0.64, "HSE06-D3(BJ)": 1.01}, "dipole_e_Å": -0.18}]}, "structures": {"about": "Positions in Å of the reacting groups and the atoms that hold them, with the vacuum along +z. The slab is periodic in its plane, so two bonded atoms may be printed a cell apart. The minima and saddles are r²SCAN+rVV10's.", "the path's start": "Si11 8.42 7.69 15.00; Si12 10.81 7.67 14.92; Si23 7.79 5.80 13.74; Si24 11.42 5.70 13.80; Si27 7.79 9.61 13.77; Si28 11.45 9.61 13.78; Si146 7.44 7.57 17.11; H147 5.96 7.45 16.93; H148 7.93 6.37 17.84; H149 7.73 8.78 17.91", "saddle 1": "Si11 8.40 7.70 14.86; Si12 10.73 7.71 14.48; Si23 7.77 5.74 13.73; Si24 11.44 5.61 13.76; Si27 7.79 9.69 13.77; Si28 11.44 9.80 13.79; Si146 9.26 7.67 17.03; H147 9.03 6.45 17.84; H148 10.76 7.65 16.69; H149 9.06 8.91 17.82", "saddle 2": "Si11 8.24 7.70 14.85; Si12 11.04 7.70 14.86; Si23 7.80 5.71 13.71; Si24 11.40 5.64 13.78; Si27 7.82 9.72 13.74; Si28 11.40 9.77 13.79; Si146 9.35 7.69 16.77; H147 9.61 6.45 17.52; H148 11.67 7.69 16.24; H149 9.61 8.95 17.50", "the path's end": "Si11 7.82 7.71 15.10; Si12 11.53 7.67 15.13; Si23 7.73 5.80 13.77; Si24 11.46 5.72 13.81; Si27 7.73 9.63 13.77; Si28 11.48 9.59 13.78; Si146 9.65 7.71 16.53; H147 9.61 6.52 17.43; H148 12.80 7.68 15.92; H149 9.64 8.95 17.36"}, "notes_on_the_results": {"doubts": ["A further relaxation, which began with an unpaired electron on each lone dangling bond, lowered the surface before the step by 0.18 eV in r²SCAN+rVV10, and the values use that form. The way to it wasn't calculated, and any other state with two such bonds may be too high by about as much.", "The program warned of the lowest product in HSE06-D3(BJ) (dispersion reference change)."]}, "run_times": ["relaxations with the learned potential PET-MAD and D3(BJ) (149 atoms): 69 s on 8 vCPUs (AMD EPYC).", "r²SCAN+rVV10 relaxation in our DFT code, with the learned potential PET-MAD choosing the steps, 11 runs (149 to 151 atoms): 49 to 1,164 s each on 16 vCPUs (AMD EPYC, Intel Xeon).", "r²SCAN+rVV10 single point in our DFT code, with a search for lower electronic states, 15 runs (149 atoms): 179 to 757 s each on 16 vCPUs (AMD EPYC, AMD EPYC 9755, Intel Xeon).", "search for the step's paths with the learned potential PET-MAD and D3(BJ) (149 atoms): 3,837 s on 16 vCPUs (AMD EPYC).", "r²SCAN+rVV10 search for saddles and their ends in our DFT code, with the learned potential PET-MAD choosing the steps (149 atoms): 2,920 s on 16 vCPUs (AMD EPYC).", "rev-vdW-DF2 single point in our DFT code, with a search for lower electronic states, 2 runs (149 atoms): 168 to 177 s each on 16 vCPUs (AMD EPYC, Intel Xeon).", "RPBE single point in our DFT code, with a search for lower electronic states, 2 runs (149 atoms): 46 to 320 s each on 16 vCPUs (AMD EPYC, Intel Xeon).", "HSE06-D3(BJ) single point in our DFT code, with a search for lower electronic states, 2 runs (149 atoms): 780 to 921 s each on 16 vCPUs (AMD EPYC, Intel Xeon).", "rev-vdW-DF2 single points on 3 structures in our DFT code, with a search for lower electronic states (149 atoms): 545 s on 16 vCPUs (Intel Xeon).", "RPBE single points on 3 structures in our DFT code, with a search for lower electronic states (149 atoms): 196 s on 16 vCPUs (AMD EPYC).", "HSE06-D3(BJ) single points on 3 structures in our DFT code, with a search for lower electronic states (149 atoms): 1,792 s on 16 vCPUs (AMD EPYC).", "r²SCAN+rVV10 force constants by finite differences in our DFT code, 4 runs (149 atoms): 512 to 3,791 s each on 16 vCPUs (AMD EPYC, Intel Xeon).", "search for the lowest product with the learned potential PET-MAD and D3(BJ) (149 atoms): 533 s on 16 vCPUs (AMD EPYC)."]}